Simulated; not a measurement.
{"formula": "Ba2CeS4", "space_group": "Pbam", "property": "magnetic ground state among collinear orders", "method": {"name": "r²SCAN+rVV10", "program": "dft", "known_error": "On compounds of Ce, Yb and the actinides in our tests, it told rightly whether a magnet has a net moment or is an antiferromagnet in 29 of 41, and gave moments to 30 of 43 that have no magnetic order. Its competing phases and elements may have used any of our builds. Put on one zero, their energies agreed within 0.13 meV per atom in nine of ten, but about one magnetic run in fifty ended in another state."}, "notes": ["r²SCAN leaves the 4f electron of trivalent Ce at the Fermi level, which can make an insulator a metal. A partly filled 4f shell has several states in r²SCAN, and a calculation can end in one that is up to 0.1 eV per atom above the lowest.", "The gap in r²SCAN+rVV10 is typically 20 to 30% too narrow, by our tests."], "caution": "Some of these results are doubtful; see the notes after them.", "structure": {"cell": {"a": 7.717, "b": 12.336, "c": 4.35}, "sites": [["Ba", "4g", 0.08, 0.3193, 0], ["Ce", "2b", 0, 0, 0.5], ["S", "4g", 0.2164, 0.0509, 0], ["S", "4h", 0.1343, 0.8016, 0.5]], "relaxed_in": "r²SCAN+rVV10", "starting_structure": "a calculated one from the Alexandria database"}, "values": {"magnetic_order": "none", "kind_of_order_is_decided_in_this_method": true, "net_moment_μB_per_formula_unit": 0.0}, "ground_state": {"method": "r²SCAN+rVV10", "program": "dft", "energy_above_hull_meV_per_atom": 6}, "notes_on_the_results": {"notes": ["No moments survive from a start with parallel spins.", "Its Ce comes out tetravalent, with no moment, which is doubtful in a compound without N, O, F or Cl: in our tests Ce was trivalent in all 30 such compounds that had a gap and a measured structure, though most of their formulas ask for that. So the real crystal, if it exists, may have moments on Ce, and then a narrower gap or none, whatever the method's usual error."]}}